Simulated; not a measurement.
{"material": "amorphous Ag₁₁Te₈₉", "family": "infrared chalcogenide glasses", "design": {"base": "Te", "second": "Ag", "second_percent": 11, "third": null, "third_percent": 0, "fourth": null, "fourth_percent": 0}, "nominal_atomic_percent": {"Ag": 11.0, "Te": 89.0}, "method": "The learned potential PET-MAD-S 1.6 cooled 6 melts of about 100 atoms (starting temperature 800 to 900 K) at 6.3 to 7.3 K/ps, under 1 GPa and with its pressure corrected to DFT's, to 45% of their starting temperature, and then to 300 K in a few ps. r²SCAN+rVV10 then relaxed each glass's atoms and volume at 0 K. The melts were cooled under a load, which was chosen to bring six trial glasses near their measured densities. So fast a quench leaves more disorder than a real glass has, and the composition may really crystallise or unmix. VASP then calculated the cells in r²SCAN+rVV10 at one k-point, without spin. A cell counts as relaxed if no force is over 0.15 eV/Å. A learned potential proposes how the ions follow a strain or a field, and directions in which it slides are pinned. That can leave one cell's modulus a fifth too high. The moduli are Voigt's averages, an upper bound. Neighbours are counted within 0.4 Å of the sum of their covalent radii but not across four-membered rings, and their means are over the atoms. The mean bond length averages each kind of bond's median. The formation energy is from the elements' crystals and molecules, whose runs had their own cutoff and k-meshes, with no correction. The electrons' responses are plain r²SCAN's. The spectrum is of independent electrons on a finer mesh, with the empty bands raised by HSE06's shift. Tauc's line is fitted where α is 100,000 to 400,000 per cm. The index is at 1550 nm, from that spectrum alone. The index leaves out the defects' absorption, below the Tauc gap or under 0.25 eV in r²SCAN. A nearly gapless cell's index can be a fifth from the others'.", "check_against_measurements": {"summary": "Against measurements on chalcogenide films and glasses, this method's mean error, and its root-mean-square error in a change, were: density 3% low and 4% (32 cases, and 1 with no value); Young's modulus 14% low and 20% (32 cases); index 7% high and 11% (18 cases); dielectric constant κ 4% high and 24% (8 cases, and 2 with no value); Tauc gap 22% low and 29% (27 cases). Over amorphous materials of all sorts, they were 1% high and 2% for 50 bond lengths, and 1% high and 13% for 53 coordination numbers. Between like materials the Tauc gap did no better than predicting no change. There were too few cases to judge dielectric constant κ. No formation energy or thermal conductivity was compared.", "properties": {"density": {"bar": "met", "least_change_taken_as_resolved": "10%"}, "Young's modulus": {"bar": "missed, with an error in a change of 20%, against a bar of 13% and 44% for predicting no change", "least_change_taken_as_resolved": "22%"}, "refractive index": {"bar": "missed, with an error in a change of 11%, against a bar of 3.5% and 22% for predicting no change", "least_change_taken_as_resolved": "13%"}, "mean bond length": {"bar": "missed, with an error in a change of 2.7% among films, against a bar of 2% and 22% for predicting no change", "least_change_taken_as_resolved": "4%"}, "mean coordination number": {"bar": "missed, with an error in a change of 13% (15% among films), against a bar of 10% and 69% for predicting no change", "least_change_taken_as_resolved": "17%"}}, "failed": {"Tauc gap, between like materials": "an error in a change of 29%, against a bar of 9% and 24% for predicting no change"}}, "density_g_per_cm3": {"mean": 6.218, "standard_error": 0.013, "cells": 6}, "youngs_modulus_gpa": {"mean": 25.107, "standard_error": 0.833, "cells": 6}, "refractive_index": {"mean": 5.546, "standard_error": 0.14, "cells": 4}, "mean_coordination": {"mean": 3.007, "standard_error": 0.046, "cells": 6}, "mean_bond_length_angstrom": {"mean": 2.891, "standard_error": 0.006, "cells": 6}, "formation_energy_ev_per_atom": {"mean": 0.097, "standard_error": 0.001, "cells": 6}, "reuss_lower_bound_on_youngs_modulus_gpa": 23.406, "neighbours": {"Ag": {"Ag": {"number": 0.091, "median_distance_angstrom": 3.021}, "Te": {"number": 4.5, "median_distance_angstrom": 2.859}}, "Te": {"Ag": {"number": 0.554, "median_distance_angstrom": 2.859}, "Te": {"number": 2.257, "median_distance_angstrom": 2.907}}}, "notes_on_the_results": {"remarks": ["Cell 1 gave no response to a field. Its gap in r²SCAN is under 0.25 eV, which is too narrow for a finite field.", "Cell 2 gave no response to a field. Its gap in r²SCAN is under 0.25 eV, which is too narrow for a finite field.", "Cell 3 gave no response to a field. Its gap in r²SCAN is under 0.25 eV, which is too narrow for a finite field.", "Cell 4 gave no response to a field. Its gap in r²SCAN is under 0.25 eV, which is too narrow for a finite field.", "HSE06's highest filled and lowest empty levels at Γ, which may be a defect's, lie 0.27, 0.54, 0.36, 0.28 eV apart in the cells. It puts the six levels on each side of the gap 0.20 eV further apart, on average, than r²SCAN does.", "No Tauc gap is given, since the fitted line ends below the cells' lowest transitions.", "The cells' own indices are 5.158, 5.812, 5.734, 5.485, and those cells' mean density is 6.214 g/cm³.", "These cells' mean spectrum absorbs at the index's wavelength (α is about 200,000 cm⁻¹), so that figure is the real part."]}, "run_times": ["melt and quench on the learned potential PET-MAD-S 1.6 (with VASP's single points, to correct its pressure), 6 runs (97 to 104 atoms): 3,930 to 8,994 s each on 4 vCPUs (AMD EPYC).", "r²SCAN+rVV10 relaxation in VASP, 6 runs (97 to 104 atoms): 913 to 2,766 s each on 16 vCPUs (AMD EPYC, Intel Xeon).", "a step, with no result, 4 runs: 108 to 148 s each on 16 vCPUs (AMD EPYC, Intel Xeon).", "r²SCAN+rVV10 elastic constants in VASP, 6 runs (97 to 104 atoms): 1,343 to 3,083 s each on 16 vCPUs (AMD EPYC, Intel Xeon).", "HSE06 levels in VASP, 4 runs (97 to 104 atoms): 203 to 461 s each on 16 vCPUs (AMD EPYC, Intel Xeon).", "r²SCAN optical spectrum in VASP, 4 runs (97 to 104 atoms): 929 to 1,121 s each on 16 vCPUs (AMD EPYC)."]}